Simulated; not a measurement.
{"formula": "U2O2IBr", "space_group": "P4mm", "property": "magnetic ordering temperature, exchange couplings and magnons", "method": {"name": "r²SCAN+rVV10 fit to collinear orders' energies, with a classical Monte Carlo", "program": "The DFT code and UppASD 6.0.2", "known_error": "Our tests had too few crystals with such spins to give its error."}, "notes": ["These values belong to the calculated collinear order, which may well not be the real one, and another order would have others.", "The Curie–Weiss temperature is much rougher than an ordering temperature, and can have the wrong sign where couplings compete.", "With the same couplings, quantum spins S would have mean-field and Curie–Weiss temperatures (S + 1)/S times as large as these classical ones.", "An element's sites are numbered as they come in the structure.", "The remaining notes are on the crystal's structure and ground state.", "A partly filled 5f shell has several states in r²SCAN, and a calculation can end in one that is up to 0.1 eV per atom above the lowest, with another gap and another ranking of the magnetic orders.", "The ground state's moments on uranium are the spins alone, without the orbital moments that spin–orbit coupling brings. The real moments on uranium, and their order, may be quite different, or they may vanish.", "r²SCAN puts the filled 5f levels of uranium too high and the empty ones too low, so the real gap may be much wider than r²SCAN's, as it was by 1.5 to 2 eV in our tests of three dioxides.", "With spin–orbit coupling a gap in r²SCAN+rVV10 is usually too narrow, so it needn't be nearer the real one than the gap without.", "r²SCAN+rVV10 can choose the wrong magnetic order, or give one to a crystal that really has none."], "caution": "Some of these results are doubtful; see the notes after them.", "structure": {"cell": {"a": 4.016, "c": 8.438}, "sites": [["U", "1a", 0, 0, 0], ["U", "1b", 0.5, 0.5, 0.2957], ["O", "2c", 0.5, 0, 0.1494], ["I", "1a", 0, 0, 0.5094], ["Br", "1b", 0.5, 0.5, 0.8262]], "relaxed_in": "r²SCAN+rVV10", "starting_structure": "a calculated one from the Open Quantum Materials Database"}, "values": {"neel_temperature_K": null}, "ground_state": {"method": "r²SCAN+rVV10", "program": "dft", "energy_above_hull_meV_per_atom": 6, "magnetic_order": "antiferromagnetic"}, "notes_on_the_results": {"notes": ["The fit is too poor for any of the figures below to be given as a value. Such a misfit comes from couplings of more than two spins, from orbitals that are filled differently in different orders, or from longer couplings than could be fitted.", "The couplings are from the energies of collinear orders, with the relaxed crystal held. 16 runs were made, in cells of up to 24 atoms, of which 1 is left out, for moments that changed their sizes or directions. The k-meshes have 36 to 128 points. The order's distortion, which is averaged out of the structure, is left out of these runs too. It lowers the calculated order, so the model can understate that order's stability and its ordering temperature.", "They are fitted to E = −Σ J e·e over pairs of unit vectors, so a positive J favours parallel spins. There are 7 couplings, out to 6.8 Å, which take in those of longer bonds. Of the couplings, 1 is too small to tell from none, and taken as none. The fit misses the energies by 13 meV per spin, where those energies span 150 meV per spin. The spins are U1 3.0 and U2 3.0 μB, by the orders' net moments. Spin–orbit coupling is left out, and the functional describes the f moments of U badly, so what follows may be far from the truth.", "The chief couplings in meV, each with the first atom's number of such neighbours and how their spins lie: U1–U2 +20.3 (4 at 3.78 Å, half opposed), −30.3 (4 at 6.59 Å, half opposed), −8.6 (8 at 6.82 Å, half opposed); U1–U1 +37.6 (4 at 4.02 Å, half opposed); U2–U2 −59.6 (4 at 4.02 Å, half opposed), +36.6 (4 at 5.68 Å, opposed).", "All of one atom's couplings add up to: U1 0.00, U2 −146 meV. In such a sum each counts as positive where it favours this order. In the model, parallel spins lie 3.0 meV per spin above this order, with the structure held.", "Cooled in UppASD, the model ends in a spiral or canted state, 180 meV per spin below this order. In that state the U2–U2 pairs at 4.02 Å that are parallel in this order have a mean cosine of −0.84, and the U2–U2 pairs at 5.68 Å that are opposed in this order have a mean cosine of +1.00.", "In a classical Monte Carlo (UppASD) the cooled state orders at 397 K, against 1490 K in mean field. That state isn't the collinear order that was calculated. In one direction its order has next to no stiffness, since its layers or chains are hardly coupled or since couplings cancel, and a lone layer or chain of such spins never quite orders. So the Monte Carlo's figure is only an estimate: the temperature at which the order spreads across the finite sample that was simulated, or across one of its layers. Whether and where the real crystal orders would depend on its anisotropy and on quantum fluctuations, which are left out. The Curie–Weiss temperature is −306 K for these classical spins.", "The remaining notes are on the crystal's structure and ground state.", "In its magnetic order, a distortion strains the crystal by up to 2.0%, which is averaged out in the structure that is given."]}, "run_times": {"this_property": ["r²SCAN+rVV10 single point, 6 runs (spin-polarised): from 74 s to 15 min (both of those: 24 atoms, 36 k-points) on 16 vCPUs, summing to 37 min.", "r²SCAN+rVV10 single point, 10 runs (spin-polarised): from 87 s (6 atoms, 128 k-points) to 11 min (12 atoms, 72 k-points) on 4 vCPUs (Intel Xeon), summing to 41 min.", "r²SCAN+rVV10 single point, with its SCF unconverged (24 atoms, 36 k-points, spin-polarised): 4.3 min on 16 vCPUs (Intel Xeon).", "UppASD, classical Heisenberg Monte Carlo temperature scan with the model's ground state (4 spins and 44 couplings per cell, supercells of some thousands of spins): 86 s on 16 vCPUs (AMD EPYC).", "Together these used 14 vCPU-hours."]}}